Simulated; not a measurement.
{"series": "on several surfaces: first SiCl₄ binds at X–H and loses Cl as HCl; and in this step NH₃ replaces the grafted group's Cl with NH₂, releasing HCl", "what_changes": "the surface", "about": "These values are gathered from the members' own records, and the series may have further members that aren't given here. A pair of members is compared in the methods that have both. The methods disagree on it if two put it in opposite orders, each by more than any stated margin, and it's otherwise too close to tell if one is within that margin. Signs are counted likewise. A percentage is null where the mean size is within the margin. Agreement between methods doesn't show that they're right.", "quantities": [{"quantity": "the barrier from the lowest earlier minimum on the surface to the saddle, in eV"}, {"quantity": "the largest rise on the whole way from the reactants to the products, any desorption included, in eV", "methods_and_checks": ["Plane-wave PAW DFT on slabs in the DFT code, with no zero-point terms. A learned potential proposed the structures, r²SCAN+rVV10 converged them, and any other method is a single point on those. This sort of step missed our check against measurements. Against 4 measured apparent activation energies, of silanes with silica's OH and of water with Al–CH₃, with zero-point terms added, r²SCAN+rVV10 was off by 0.27 eV on average (31% of their mean size), and too low in 2. On the same structures the error was 0.26 eV (30%) in HSE06-D3(BJ), 0.28 eV (33%) in rev-vdW-DF2, 0.48 eV (56%) in RPBE. Of 5 differences over 0.3 eV between those cases, r²SCAN+rVV10 had the right sign in 3, and was off by 0.45 eV (55%) on average. One reference was measured in supercritical CO₂, and one is our slope through two measured rates. No barrier of a metal precursor, or on a nitride, was checked. As a rough test of energies, one molecule's ligand exchanges in r²SCAN+rVV10 released this share of a whole cycle's measured heat, which includes the film's condensation: 72% for Al₂O₃. RPBE has no dispersion term, so can put a state that dispersion binds, as it does a large adsorbed molecule, far too high. The methods' agreement is therefore also counted without it. A value “on a cluster” is a hybrid's on the slab, corrected to the named method on a cluster that is cut from it, and so isn't independent of that hybrid's."], "members": [{"member": "α-cristobalite SiO₂(101) with 4.9 single silanols per nm²", "r²SCAN+rVV10": 0.78, "CCSD(T) on a cluster": 0.69, "HSE06-D3(BJ)": 0.76, "rev-vdW-DF2": 0.74, "RPBE": 0.67, "ωB97M-V": 0.72}, {"member": "β-Si₃N₄(0001) with 6.0 NH₂ and 6.0 NH per nm²", "r²SCAN+rVV10": 1.14, "CCSD(T) on a cluster": 0.96, "HSE06-D3(BJ)": 1.17, "rev-vdW-DF2": 1.05, "RPBE": 0.7, "ωB97M-V": 1.01}], "agreement": {"margin": 0.03, "all methods but CCSD(T) on a cluster and RPBE": {"on_each_member's_sign": {"agree": 2, "disagree": 0}, "on_each_pair's_order": {"agree": 1, "disagree": 0}}, "all methods": {"on_each_member's_sign": {"agree": 2, "disagree": 0}, "on_each_pair's_order": {"agree": 0, "disagree": 0, "too_close_to_tell": 1}}, "HSE06-D3(BJ) against r²SCAN+rVV10": {"on_each_member's_sign": {"agree": 2, "disagree": 0}, "on_each_pair's_order": {"agree": 1, "disagree": 0}, "mean_difference": 0.005, "mean_absolute_difference_as_percent_of_the_mean_size": 2.6, "mean_absolute_difference_in_changes_between_members_as_percent_of_their_mean_size": 13.9}, "rev-vdW-DF2 against r²SCAN+rVV10": {"on_each_member's_sign": {"agree": 2, "disagree": 0}, "on_each_pair's_order": {"agree": 1, "disagree": 0}, "mean_difference": -0.065, "mean_absolute_difference_as_percent_of_the_mean_size": 6.8, "mean_absolute_difference_in_changes_between_members_as_percent_of_their_mean_size": 13.9}, "ωB97M-V against r²SCAN+rVV10": {"on_each_member's_sign": {"agree": 2, "disagree": 0}, "on_each_pair's_order": {"agree": 1, "disagree": 0}, "mean_difference": -0.095, "mean_absolute_difference_as_percent_of_the_mean_size": 9.9, "mean_absolute_difference_in_changes_between_members_as_percent_of_their_mean_size": 19.4}, "CCSD(T) on a cluster against r²SCAN+rVV10": {"on_each_member's_sign": {"agree": 2, "disagree": 0}, "on_each_pair's_order": {"agree": 1, "disagree": 0}, "mean_difference": -0.135, "mean_absolute_difference_as_percent_of_the_mean_size": 14.1, "mean_absolute_difference_in_changes_between_members_as_percent_of_their_mean_size": 25.0}, "RPBE against r²SCAN+rVV10": {"on_each_member's_sign": {"agree": 2, "disagree": 0}, "on_each_pair's_order": {"agree": 0, "disagree": 0, "too_close_to_tell": 1}, "mean_difference": -0.275, "mean_absolute_difference_as_percent_of_the_mean_size": 28.6, "mean_absolute_difference_in_changes_between_members_as_percent_of_their_mean_size": 91.7}}}, {"quantity": "the saddle's energy from the gas, in eV"}, {"quantity": "the adsorption energy, in eV", "methods_and_checks": ["Plane-wave PAW DFT on slabs in the DFT code, with no zero-point terms. A learned potential proposed the structures, r²SCAN+rVV10 converged them, and any other method is a single point on those. This sort of step missed our check against measurements. Against 4 measured apparent activation energies, of silanes with silica's OH and of water with Al–CH₃, with zero-point terms added, r²SCAN+rVV10 was off by 0.27 eV on average (31% of their mean size), and too low in 2. On the same structures the error was 0.26 eV (30%) in HSE06-D3(BJ), 0.28 eV (33%) in rev-vdW-DF2, 0.48 eV (56%) in RPBE. Of 5 differences over 0.3 eV between those cases, r²SCAN+rVV10 had the right sign in 3, and was off by 0.45 eV (55%) on average. One reference was measured in supercritical CO₂, and one is our slope through two measured rates. No barrier of a metal precursor, or on a nitride, was checked. As a rough test of energies, one molecule's ligand exchanges in r²SCAN+rVV10 released this share of a whole cycle's measured heat, which includes the film's condensation: 72% for Al₂O₃. RPBE has no dispersion term, so can put a state that dispersion binds, as it does a large adsorbed molecule, far too high. The methods' agreement is therefore also counted without it. A value “on a cluster” is a hybrid's on the slab, corrected to the named method on a cluster that is cut from it, and so isn't independent of that hybrid's."], "members": [{"member": "α-cristobalite SiO₂(101) with 4.9 single silanols per nm²", "r²SCAN+rVV10": -0.74, "CCSD(T) on a cluster": -0.61, "HSE06-D3(BJ)": -0.72, "rev-vdW-DF2": -0.65, "RPBE": -0.11, "ωB97M-V": -0.67}, {"member": "β-Si₃N₄(0001) with 6.0 NH₂ and 6.0 NH per nm²", "r²SCAN+rVV10": -0.36, "CCSD(T) on a cluster": -0.32, "HSE06-D3(BJ)": -0.33, "rev-vdW-DF2": -0.28, "RPBE": 0.24, "ωB97M-V": -0.34}], "agreement": {"margin": 0.03, "all methods but CCSD(T) on a cluster and RPBE": {"on_each_member's_sign": {"agree": 2, "disagree": 0}, "on_each_pair's_order": {"agree": 1, "disagree": 0}}, "all methods": {"on_each_member's_sign": {"agree": 1, "disagree": 1}, "on_each_pair's_order": {"agree": 1, "disagree": 0}}, "HSE06-D3(BJ) against r²SCAN+rVV10": {"on_each_member's_sign": {"agree": 2, "disagree": 0}, "on_each_pair's_order": {"agree": 1, "disagree": 0}, "mean_difference": 0.025, "mean_absolute_difference_as_percent_of_the_mean_size": 4.5, "mean_absolute_difference_in_changes_between_members_as_percent_of_their_mean_size": 2.6}, "rev-vdW-DF2 against r²SCAN+rVV10": {"on_each_member's_sign": {"agree": 2, "disagree": 0}, "on_each_pair's_order": {"agree": 1, "disagree": 0}, "mean_difference": 0.085, "mean_absolute_difference_as_percent_of_the_mean_size": 15.5, "mean_absolute_difference_in_changes_between_members_as_percent_of_their_mean_size": 2.6}, "ωB97M-V against r²SCAN+rVV10": {"on_each_member's_sign": {"agree": 2, "disagree": 0}, "on_each_pair's_order": {"agree": 1, "disagree": 0}, "mean_difference": 0.045, "mean_absolute_difference_as_percent_of_the_mean_size": 8.2, "mean_absolute_difference_in_changes_between_members_as_percent_of_their_mean_size": 13.2}, "CCSD(T) on a cluster against r²SCAN+rVV10": {"on_each_member's_sign": {"agree": 2, "disagree": 0}, "on_each_pair's_order": {"agree": 1, "disagree": 0}, "mean_difference": 0.085, "mean_absolute_difference_as_percent_of_the_mean_size": 15.5, "mean_absolute_difference_in_changes_between_members_as_percent_of_their_mean_size": 23.7}, "RPBE against r²SCAN+rVV10": {"on_each_member's_sign": {"agree": 1, "disagree": 1}, "on_each_pair's_order": {"agree": 1, "disagree": 0}, "mean_difference": 0.615, "mean_absolute_difference_as_percent_of_the_mean_size": 111.8, "mean_absolute_difference_in_changes_between_members_as_percent_of_their_mean_size": 7.9}}}, {"quantity": "the reaction energy, in eV", "methods_and_checks": ["Plane-wave PAW DFT on slabs in the DFT code, with no zero-point terms. A learned potential proposed the structures, r²SCAN+rVV10 converged them, and any other method is a single point on those. This sort of step missed our check against measurements. Against 4 measured apparent activation energies, of silanes with silica's OH and of water with Al–CH₃, with zero-point terms added, r²SCAN+rVV10 was off by 0.27 eV on average (31% of their mean size), and too low in 2. On the same structures the error was 0.26 eV (30%) in HSE06-D3(BJ), 0.28 eV (33%) in rev-vdW-DF2, 0.48 eV (56%) in RPBE. Of 5 differences over 0.3 eV between those cases, r²SCAN+rVV10 had the right sign in 3, and was off by 0.45 eV (55%) on average. One reference was measured in supercritical CO₂, and one is our slope through two measured rates. No barrier of a metal precursor, or on a nitride, was checked. As a rough test of energies, one molecule's ligand exchanges in r²SCAN+rVV10 released this share of a whole cycle's measured heat, which includes the film's condensation: 72% for Al₂O₃. RPBE has no dispersion term, so can put a state that dispersion binds, as it does a large adsorbed molecule, far too high. The methods' agreement is therefore also counted without it. A value “on a cluster” is a hybrid's on the slab, corrected to the named method on a cluster that is cut from it, and so isn't independent of that hybrid's."], "members": [{"member": "α-cristobalite SiO₂(101) with 4.9 single silanols per nm²", "r²SCAN+rVV10": -0.05, "HSE06-D3(BJ)": -0.03, "rev-vdW-DF2": -0.06, "RPBE": 0.06, "ωB97M-V": -0.05}, {"member": "β-Si₃N₄(0001) with 6.0 NH₂ and 6.0 NH per nm²", "r²SCAN+rVV10": 0.29, "CCSD(T) on a cluster": 0.25, "HSE06-D3(BJ)": 0.32, "rev-vdW-DF2": 0.28, "RPBE": 0.28, "ωB97M-V": 0.26}], "agreement": {"margin": 0.03, "all methods but RPBE and CCSD(T) on a cluster": {"on_each_member's_sign": {"agree": 1, "disagree": 0, "too_close_to_tell": 1}, "on_each_pair's_order": {"agree": 1, "disagree": 0}}, "all methods": {"on_each_member's_sign": {"agree": 1, "disagree": 1}, "on_each_pair's_order": {"agree": 1, "disagree": 0}}, "HSE06-D3(BJ) against r²SCAN+rVV10": {"on_each_member's_sign": {"agree": 1, "disagree": 0, "too_close_to_tell": 1}, "on_each_pair's_order": {"agree": 1, "disagree": 0}, "mean_difference": 0.025, "mean_absolute_difference_as_percent_of_the_mean_size": 14.7, "mean_absolute_difference_in_changes_between_members_as_percent_of_their_mean_size": 2.9}, "rev-vdW-DF2 against r²SCAN+rVV10": {"on_each_member's_sign": {"agree": 2, "disagree": 0}, "on_each_pair's_order": {"agree": 1, "disagree": 0}, "mean_difference": -0.01, "mean_absolute_difference_as_percent_of_the_mean_size": 5.9, "mean_absolute_difference_in_changes_between_members_as_percent_of_their_mean_size": 0.0}, "ωB97M-V against r²SCAN+rVV10": {"on_each_member's_sign": {"agree": 2, "disagree": 0}, "on_each_pair's_order": {"agree": 1, "disagree": 0}, "mean_difference": -0.015, "mean_absolute_difference_as_percent_of_the_mean_size": 8.8, "mean_absolute_difference_in_changes_between_members_as_percent_of_their_mean_size": 8.8}, "RPBE against r²SCAN+rVV10": {"on_each_member's_sign": {"agree": 1, "disagree": 1}, "on_each_pair's_order": {"agree": 1, "disagree": 0}, "mean_difference": 0.05, "mean_absolute_difference_as_percent_of_the_mean_size": 35.3, "mean_absolute_difference_in_changes_between_members_as_percent_of_their_mean_size": 35.3}}}]}